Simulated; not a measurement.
{"formula": "CsMnP6O18", "space_group": "P-1", "property": "orbital make-up of the electronic states", "method": {"name": "r²SCAN+U (U = 1.7 eV on Mn), with Löwdin's projections of the states", "program": "our DFT code", "known_error": "In our tests on eleven compounds of Cr to Ni, VASP's U, which acts on other orbitals than our DFT code's, gave the d states 1 to 9 points more of the valence edge, in one made the lowest empty state another band's, and moved the d states' centre up by up to 0.4 eV and the anion's p down by up to 0.6 in the five where those were compared, while another choice of orbitals often changes a share by 10 to 60% of itself."}, "notes": ["Our DFT code projects the states on free atoms' orbitals, made orthogonal by Löwdin's method, and our own script averages over energy, so counts and shares are approximate.", "A shell's centre is the mean energy of the middle 80% of its filled states, over all its element's atoms, and its marks are the means around their 10% and 90% points. Its count includes its share of the bonds, so a formally empty shell has one too.", "Energies are from the valence-band top, and states are counted down to −12 eV, or −17 for Cs 5p. A shell may have gaps between its marks, so its centre is a mean and needn't be a level. Weight in a distant band can pull a mark far out, and the centre too.", "The U lowers the filled states of the shell that it acts on and raises the empty ones, so these figures depend on its size.", "The shares of the highest filled and the lowest empty state are means over any states that are degenerate with them. Those within 0.3 eV can differ, since a flatter band nearby can outweigh that state.", "The rest of the states lies in shells that aren't named, such as most elements' outer s, or in no orbital, as between the atoms. Most metals' empty p shells aren't projected on, so their neighbours' counts and shares take in part of that weight.", "The empty d shell of Cs isn't projected on, so the other atoms' shares take in part of that weight.", "These states are calculated without spin–orbit coupling, which would split Cs 5p.", "The remaining notes are on the crystal's structure and ground state.", "In our tests on oxides, the gap in r²SCAN with a U missed measured ones by 0.5 eV on average, and was about as often too wide as too narrow.", "r²SCAN+U can choose the wrong magnetic order, or give one to a crystal that really has none."], "caution": "Some of these results are doubtful; see the notes after them.", "values": {"filled_shells": {"Cs 5p": {"electrons_per_atom": 6.0, "centre_eV": -4.88, "lower_mark_eV": -5.3, "upper_mark_eV": -3.8}, "Mn 3d": {"electrons_per_atom": 4.7, "centre_eV": -4.79, "lower_mark_eV": -7.2, "upper_mark_eV": -1.8}, "P 3p": {"electrons_per_atom": 1.1, "centre_eV": -5.95, "lower_mark_eV": -10.3, "upper_mark_eV": -1.6}, "O 2p": {"electrons_per_atom": 4.9, "centre_eV": -3.26, "lower_mark_eV": -7.8, "upper_mark_eV": -0.6}}, "shares_within_0.3_eV_of_the_valence_band_top_percent": {"O 2p": 95, "P 3p": 1, "Mn 3d": 1, "the rest": 3}, "shares_within_0.3_eV_of_the_conduction_band_bottom_percent": {"O 2p": 83, "Mn 3d": 10, "P 3p": 3, "the rest": 5}, "shares_of_the_highest_filled_state_percent": {"O 2p": 96, "P 3p": 1, "the rest": 3}, "shares_of_the_lowest_empty_state_percent": {"O 2p": 93, "P 3p": 3, "the rest": 4}, "other_spins_edge_below_the_valence_band_top_eV": 0.17, "other_spins_edge_above_the_conduction_band_bottom_eV": 0.27, "top_and_bottom_have_opposite_spins": false}, "structure": {"cell": {"a": 8.757, "b": 10.034, "c": 10.139, "alpha": 95.46, "beta": 102.16, "gamma": 107.3}, "sites": [["Cs", "2i", 0.0274, 0.7815, 0.0243], ["Mn", "2i", 0.0115, 0.7557, 0.4991], ["P", "2i", 0.21, 0.543, 0.4791], ["P", "2i", 0.2164, 0.0564, 0.4748], ["P", "2i", 0.2879, 0.7242, 0.7434], ["P", "2i", 0.2889, 0.2367, 0.7371], ["P", "2i", 0.3619, 0.1862, 0.2643], ["P", "2i", 0.3711, 0.6112, 0.262], ["O", "2i", 0.0707, 0.1079, 0.4273], ["O", "2i", 0.0832, 0.6127, 0.4242], ["O", "2i", 0.1329, 0.2702, 0.6731], ["O", "2i", 0.1475, 0.3837, 0.4431], ["O", "2i", 0.1627, 0.788, 0.6686], ["O", "2i", 0.1718, 0.8974, 0.4417], ["O", "2i", 0.2221, 0.0918, 0.1563], ["O", "2i", 0.268, 0.6852, 0.8748], ["O", "2i", 0.2689, 0.4704, 0.1709], ["O", "2i", 0.2745, 0.5867, 0.6371], ["O", "2i", 0.2925, 0.1048, 0.6331], ["O", "2i", 0.3048, 0.2077, 0.8761], ["O", "2i", 0.3209, 0.7311, 0.2194], ["O", "2i", 0.3612, 0.1235, 0.4103], ["O", "2i", 0.3635, 0.598, 0.4198], ["O", "2i", 0.3893, 0.3411, 0.3038], ["O", "2i", 0.4366, 0.3645, 0.7149], ["O", "2i", 0.4642, 0.8318, 0.7473]], "relaxed_in": "r²SCAN+U (U = 1.7 eV on Mn)", "starting_structure": "a calculated one from the Alexandria database"}, "ground_state": {"method": "r²SCAN+U", "program": "our DFT code", "energy_above_hull_meV_per_atom": 62, "magnetic_order": "ferromagnetic"}, "notes_on_the_results": {"notes": ["What a shell has below the lowest energy that is counted, as in the 2s bands of N, O and F, is left out, so its count can be short. That limit may run through a band here, so the marks and centres of P 3p may depend on it.", "The highest energy at which Cs 5p holds most of the states is −4.90 eV, with no empty range between that and the next filled states.", "The remaining notes are on the crystal's structure and ground state.", "The crystal's relaxation began in space group P-1 with 26 atoms in the primitive cell, and didn't keep that symmetry."]}, "run_times": {"this_property": ["Our DFT code, r²SCAN+U single point with density of states (104 atoms, 3×3×3 k-mesh, 126-point k-mesh for the density of states, spin-polarised): 23 min on 32 vCPUs (Intel Xeon)."]}}